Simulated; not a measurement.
{"formula": "BaZn(CO3)F2", "space_group": "P6_3/m", "property": "point defect", "of": {"defect": "N on O's site"}, "method": {"name": "r²SCAN supercell at one k-point, searched from several starting structures in PBEsol, corrected for its size, and set against HSE06's band edges", "program": "VASP 6.6.1, with our DFT code for the band edges and the permittivity, and pydefect 0.10.1 for the correction", "known_error": "Twenty-four acceptors' levels were 0.26 eV from measured ones on average, and mostly too deep; formation energies were 0.5 eV off for Schottky and Frenkel pairs, nearly all in halides, and a like calculation of neutral oxygen vacancies was 0.8 eV off."}, "notes": ["Charges from +1 to −1 were calculated, in a supercell of 64 atoms whose images lie 9.7 Å apart. There, at one mean-value k-point, away from Γ, VASP relaxed nine defect structures with PBEsol, and then, with r²SCAN, the best at each charge that the defect held. A relaxation stops, often at its first step in the second functional, once it is predicted to gain under 4 meV more in the first or 8 meV in the second, and that gain is counted. One that runs out of steps may have up to 50 meV left. The size correction (after Kumagai and Oba) uses a static permittivity of 7.8 to 11.6 by axis.", "The remaining notes are on the crystal's structure and ground state.", "The gap in r²SCAN is typically 20 to 30% too narrow, by our tests."], "caution": "Some of these results are doubtful; see the notes after them.", "structure": {"cell": {"a": 4.853, "c": 9.812}, "sites": [["Ba", "2b", 0, 0, 0], ["Zn", "2c", "1/3", "2/3", 0.25], ["C", "2d", "2/3", "1/3", 0.25], ["O", "6h", 0.3777, 0.1036, 0.25], ["F", "4f", "1/3", "2/3", 0.0456]], "relaxed_in": "r²SCAN", "starting_structure": "a measured one from the Crystallography Open Database"}, "values": {"host_band_gap_eV": 7.14, "stable_charges": [0, -1], "further_charges_may_be_stable": true, "transition_levels": [{"charges": "0/-1", "above_valence_band_eV": 2.82, "below_conduction_band_eV": 4.33}], "formation_energy_with_fermi_level_at_valence_band_top_eV": {"0": 3.05, "-1": 5.87}, "formation_energy_with_fermi_level_in_mid_gap_eV": 2.3, "growth_for_these_energies": {"favours_the_defect": "most", "chemical_potentials_from_elements_at_0_K_eV": {"N": -1.03, "O": -2.38}, "in_equilibrium_with": ["elemental C", "N₂ gas at 1000 K and 1 bar", "solid BaF₂ from the Materials Project", "solid ZnO from the Materials Project"]}, "unpaired_electrons": {"0": 1, "-1": 0}, "capture_of_a_carrier": {"charge_before": 0, "captures": "electron", "zero_phonon_line_eV": 4.33, "relaxation_energy_eV": 1.4, "mean_phonon_energy_meV": 87, "huang_rhys_factor": 16.1, "classical_barrier_to_nonradiative_capture_eV": 1.53, "emission_peak_if_radiative_eV": 2.92, "emission_width_at_300_K_eV": 0.85}}, "ground_state": {"method": "r²SCAN", "program": "our DFT code", "energy_above_hull_meV_per_atom": 0, "magnetic_order": "none"}, "notes_on_the_results": {"notes": ["Aligned by the mean electrostatic potential, HSE06's valence-band top lies 0.99 eV below r²SCAN's, and its conduction-band bottom 0.40 eV above r²SCAN's, whose gap is 5.76 eV with the supercell's settings. Unless it is said below, a deep level stays put while those edges move, so its depth changes by that edge's shift.", "At a charge of −1, it has 1 C at 1.29 Å and 1 Zn at 1.95 Å, where O had 1 C at 1.28 Å and 1 Zn at 2.02 Å. At a charge of 0, with one unpaired electron and 62% of the atoms' spin on one N, it has 1 C at 1.30 Å and 1 Zn at 2.01 Å, where O had 1 C at 1.28 Å and 1 Zn at 2.02 Å. At a charge of +1, it has 1 C at 1.29 Å and 1 Zn at 2.06 Å, where O had 1 C at 1.28 Å and 1 Zn at 2.02 Å.", "At a charge of 0 the defect can capture an electron from the conduction-band bottom, which frees 4.33 eV. The atoms then move, by 3.3 amu^½ Å in mass-weighted distance, and give 1.40 eV to phonons, so the emission peaks at 2.92 eV. Of that relaxation, 0.58 eV is the correction for the cell's size, mostly for the ions' polarisation beyond it. The motion and its forces are only those within the cell. By the forces that set off that motion, the phonons' mean energy is 87 meV, and so the Huang–Rhys factor is 16. That makes the band 0.82 eV wide at half its height in the cold, and 0.85 eV at 300 K. The two states' parabolas cross 1.5 eV up, which is the classical barrier to capture without light. Any error in HSE06's gap passes into these energies. Stiff modes rule the phonons' mean energy, so the Huang–Rhys factor is a lower bound. The electron is taken from its band's edge, though by this method it first traps itself in this crystal, by 1.49 eV, which would lower the zero-phonon line by as much. In our tests in GaN, this method's emission peaks were 0.15 to 0.9 eV too low.", "At a charge of +1, but for the move of the valence-band top to HSE06's, holes are bound hardly more deeply than in the perfect crystal, if at all, and may lie on the host. So that charge isn't counted. Whether a charge more positive than 0 is stable isn't known, since that turns on an energy that this method can't give.", "These numbers aren't settled, and are only for information. With the Fermi level at the valence-band top, the formation energy came out at 2.41 eV at a charge of +1. Counted from the valence-band top, the runs put the level (+1/0) at 0.64 eV.", "F₂, N₂ and O₂ are taken as no richer than at 1000 K and 1 bar, and all else is at 0 K. With the Fermi level less than 1.28 eV below the conduction-band bottom its energy is below zero, so it would form until it had pushed the Fermi level back.", "Only the nearest neighbours are listed, so longer bonds may be left out. HSE06 often makes so wide a gap too narrow, by a few tenths of an eV or, in the widest, by over 2 eV, so levels may lie further from one edge or both than is given, and one just inside the true gap may be missed. The edges' error also passes into the formation energies of charged states, and of those with a shallow or localised carrier."]}, "run_times": {"this_property": ["Our DFT code, r²SCAN single point (16 atoms, 75 k-points): 8 s on 4 vCPUs (AMD EPYC).", "Our DFT code, HSE06 single point with band energies (16 atoms, 32 k-points, bands at 1 k-point): 26 s on 16 vCPUs (AMD EPYC).", "Our DFT code, r²SCAN single point with band energies (16 atoms, 108 k-points, bands at 4 k-points): 12 s on 4 vCPUs (AMD EPYC).", "Our DFT code, r²SCAN DFPT Γ-point phonons, permittivity and Born charges with their ground state (16 atoms, 75 k-points, further k-points of its own for the field's response): 21 s on 16 vCPUs (AMD EPYC).", "pydefect, finite-size charge corrections, 10 runs: 2 to 3 s each on 4 vCPUs (AMD EPYC), summing to 27 s.", "Its runs, timed or not, include those on the perfect crystal, and any on an element, but not those behind its hull of competing phases."]}}